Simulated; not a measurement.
{"formula": "Mg5Ni4Ag", "space_group": "P4/mmm", "property": "electric field gradients and quadrupole couplings", "method": {"name": "r²SCAN", "program": "our DFT code", "known_error": "In our tests on 74 crystals, none a known magnet or with a U, 83 quadrupole couplings lay typically 10% from the measured ones, but small ones can be far off, and in four salts with nearly degenerate d orbitals Fe's Mössbauer splittings were mostly 1.6 to 3 times too large."}, "notes": ["The gradients are for atoms at rest. Vzz is the tensor's principal value of largest size. A coupling is the size of eQVzz/h, for the isotope's tabulated quadrupole moment Q (Stone, IAEA, INDC(NDS)-0833, 2021). A site's number counts its element's sites in the structure's order.", "The gradients are those of the magnetic state, whose order, uneven filling of the orbitals or slight distortion can give a site a gradient or an asymmetry that the structure's symmetry forbids. Where it makes a site's atoms differ, the largest is given. An NQR line leaves out the hyperfine field of that order, which would split it."], "caution": "Some of these results are doubtful; see the notes after them.", "structure": {"cell": {"a": 3.015, "c": 16.045}, "sites": [["Mg", "1a", 0, 0, 0], ["Mg", "2g", 0, 0, 0.1884], ["Mg", "2g", 0, 0, 0.3784], ["Ni", "2h", 0.5, 0.5, 0.0936], ["Ni", "2h", 0.5, 0.5, 0.2818], ["Ag", "1d", 0.5, 0.5, 0.5]], "relaxed_in": "r²SCAN", "starting_structure": "a calculated one from the Alexandria database"}, "values": {"sites": {"Mg1": {"Vzz_1e21_V_per_m2": 0.05, "asymmetry": 0.0, "Vzz_axis": "along c", "isotope": "25Mg", "quadrupole_coupling_size_MHz": 0.221, "highest_NQR_line_MHz": 0.066}, "Mg2": {"Vzz_1e21_V_per_m2": 0.01}, "Mg3": {"Vzz_1e21_V_per_m2": 0.0}, "Ni1": {"Vzz_1e21_V_per_m2": -0.41, "asymmetry": 0.0, "isotope": "61Ni", "quadrupole_coupling_size_MHz": 1.61, "highest_NQR_line_MHz": 0.804}, "Ni2": {"Vzz_1e21_V_per_m2": -0.48, "asymmetry": 0.0, "isotope": "61Ni", "quadrupole_coupling_size_MHz": 1.89, "highest_NQR_line_MHz": 0.947}, "Ag": {"Vzz_1e21_V_per_m2": 1.81, "asymmetry": 0.0}}}, "ground_state": {"method": "r²SCAN", "program": "our DFT code", "energy_above_hull_meV_per_atom": 52, "magnetic_order": "antiferromagnetic", "kind_of_order_is_decided_in_this_method": false}, "notes_on_the_results": {"notes": ["At Mg1, a coarser mesh of k-points changes the gradient by 43%.", "At Mg2, a coarser mesh of k-points changes the gradient by 106%.", "At Mg3, Vzz is under 0.005 in size, and is counted as zero.", "The gradient at Ni1 and Ni2 is less sure than the known error says. In our repeats of gradients over 0.3 × 10²¹ V/m² that passed our other checks, our DFT code's and VASP's sizes differed by over a quarter at 17 of 48 sites of Ni and 12 of 44 of Ir, against 4% of all others.", "At Ni1, Ni2 and Ag, a coarser mesh of k-points may change the gradient by up to a quarter, or by 0.04 × 10²¹ V/m² where it is small.", "At Mg2 the asymmetry comes out as 0.00, with Vzz along c, and 25Mg's coupling and highest NQR line as 0.037 and 0.011 MHz. Only Vzz is given as a value, and it shows only that the gradient is near zero, since in a metal so small a one may be mostly the k-mesh's noise.", "The remaining notes are on the crystal's structure and ground state.", "The magnetic order is undecided, since the lowest states are too close to rank with confidence. DFT often gives a metal weak moments that the real one lacks, so this one's may not be real."]}, "run_times": {"this_property": ["Our DFT code, r²SCAN single point with electric field gradients, 2 runs (20 atoms, spin-polarised): 31 s (288 k-points) and 62 s (648 k-points) on 16 vCPUs (AMD EPYC)."]}}